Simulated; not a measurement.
{"formula": "YNiAl2", "space_group": "Cmcm", "property": "relaxed structure and ground state", "method": {"name": "HSEsol", "program": "dft", "in_general": "The crystal is relaxed with density functional theory in a plane-wave PAW code, using HSEsol, a hybrid of PBEsol with a quarter of exact exchange at short range, with spin. DFT starts from a learned potential's guess (PET-MAD or PET-OMat) where that lies near the starting structure, and from the starting structure too where the guess goes far. A few collinear magnetic orders are tried wherever a moment survives, and the relaxation keeps the starting symmetry unless such an order lowers it. All this is at 0 K, for perfectly ordered crystals, without zero-point energy, spin–orbit coupling, a Hubbard U or long-range dispersion forces. Here r²SCAN relaxes each crystal first and searches its magnetic orders. HSEsol then relaxes it again on a coarser k-mesh, and its energy is corrected to the usual mesh by the change that r²SCAN shows between the two. In HSE06, where we tested it, that leaves an error of about 2 meV per atom in an insulator, and up to 20 in a metal. Where both functionals give a crystal no moments and a gap of over 0.15 eV, and r²SCAN shows that the coarser mesh displaces its structure, that is corrected in the same way.", "caveats": ["Elemental Ni's magnetic order and energy are in doubt, since its d orbitals have several states. In our tests in HSE06, a ferromagnet of lower symmetry lay 0.05 eV per atom below the cubic one that was compared.", "HSEsol keeps HSE06's screening length, which HSE06's authors chose partly by its agreement with 13 solids' measured band gaps."]}, "notes": ["HSEsol began from r²SCAN's result, and ran on a coarser k-mesh. Its energy is corrected to the usual mesh by the change that r²SCAN shows between the two, which in a metal leaves it uncertain by 5 to 20 meV per atom.", "Elemental Ni's magnetic order and energy are in doubt, since its d orbitals have several states. In our tests in HSE06, a ferromagnet of lower symmetry lay 0.05 eV per atom below the cubic one that was compared."], "structure": {"cell": {"a": 3.982, "b": 10.231, "c": 6.793}, "sites": [["Y", "4c", 0, 0.0593, 0.25], ["Ni", "4c", 0, 0.7832, 0.25], ["Al", "8f", 0, 0.3397, 0.0551]], "relaxed_in": "HSEsol", "starting_structure": "a calculated one from the Materials Project", "before_relaxation": {"space_group": "Cmcm", "cell": {"a": 4.018, "b": 10.292, "c": 6.85}, "sites": [["Y", "4c", 0, 0.0592, 0.25], ["Ni", "4c", 0, 0.7838, 0.25], ["Al", "8f", 0, 0.3381, 0.0557]]}}, "values": {"volume_Å3_per_atom": 17.3, "density_g_per_cm3": 4.84, "formation_energy_eV_per_atom": -0.729, "band_gap_eV": 0.0, "magnetic_order": "none"}, "notes_on_the_results": {"notes": ["Relaxed YNiAl₂: space group Cmcm, 8 atoms in the primitive cell, 17.30 Å³ per atom, 4.84 g/cm³", "Neighbours: Y has 3 Ni (1 at 2.82 and 2 at 3.04 Å), 10 Al (4 at 3.05, 2 at 3.16 and 4 at 3.28 Å) and 2 Y at 3.61 Å. Ni has 6 Al (2 at 2.42 and 4 at 2.46 Å) and 3 Y (1 at 2.82 and 2 at 3.04 Å). Al has 3 Ni (1 at 2.42 and 2 at 2.46 Å), 3 Al (1 at 2.65 and 2 at 2.81 Å) and 5 Y (2 at 3.05, 1 at 3.16 and 2 at 3.28 Å). The shortest Ni–Ni distance is 3.98 Å.", "Formation energy: −0.729 eV per atom, from hcp Y (space group P6_3/mmc, ferromagnetic in the lowest state that our search found in HSEsol, unlike the real metal), ferromagnetic fcc Ni (space group Fm-3m) and fcc Al (space group Fm-3m).", "Magnetism: no moments. No lower state with moments came from a search in r²SCAN, or from a start with high spins in HSEsol.", "r²SCAN had relaxed the crystal to 17.73 Å³ per atom.", "Band gap (HSEsol): none, so it is a metal."]}, "run_times": {"this_calculation": ["r²SCAN single point, 12 runs: from 4 s (8 atoms, 96 k-points) to 55 s (16 atoms, 150 k-points, spin-polarised, light settings) on 4 vCPUs, summing to 3.1 min.", "r²SCAN single point, 3 runs (spin-polarised, light settings): from 7 s (8 atoms, 240 k-points) to 18 s (16 atoms, 150 k-points) on 16 vCPUs, summing to 32 s.", "r²SCAN relaxation (8 atoms, 300 k-points, 5 steps): 11 s on 4 vCPUs (AMD EPYC 9R45).", "HSEsol single point, 3 runs (8 atoms, 96 k-points): from 54 s to 2.2 min (spin-polarised) on 16 vCPUs (AMD EPYC), summing to 5.1 min.", "HSEsol relaxation (8 atoms, 96 k-points, 7 steps): 3.3 min on 16 vCPUs (AMD EPYC).", "Together these used 2.6 vCPU-hours."]}}